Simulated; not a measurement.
{"formula": "CuNi2S4", "space_group": "Cmmm", "property": "magnetic ground state among collinear orders", "method": {"name": "r²SCAN", "program": "dft", "known_error": "On metals of V to Ni other than oxides and halides in our tests, it told rightly whether a magnet has a net moment or is an antiferromagnet in 82 of 96, made strong magnets' net moments 14% too large on average, and gave moments to 13 of 22 that have no magnetic order. Its competing phases and elements may have used any of our builds. Put on one zero, their energies agreed within 0.13 meV per atom in nine of ten, but about one magnetic run in fifty ended in another state."}, "notes": ["The moments are spins alone, and a site's is that within a sphere whose radius is about 0.4 of its atom's shortest bond.", "A label such as Ni1 counts that element's sites, in the structure's order.", "Plain r²SCAN's moments in the antiferromagnetic metals that we tested were about right where the measured ones are large, but 1 to 2 μB too high where those are about 2 μB or less. Plain r²SCAN also gives moments, small or large, to many metals that have no magnetic order.", "Without a U, r²SCAN can turn an insulating sulfide or selenide with moments into a metal, as r²SCAN did GaV₄S₈ in our tests, though most such metals had no gap in HSE06 either."], "caution": "Some of these results are doubtful; see the notes after them.", "values": {"magnetic_order": "antiferromagnetic", "kind_of_order_is_decided_in_this_method": true, "net_moment_μB_per_formula_unit": 0.0, "site_moments_μB": {"Ni1": [0.43, -0.43]}, "list_of_orders": [{"order": "the ground state's order (spins opposed in none of the Ni1–Ni1 pairs at 3.29 Å and all at 4.91 Å)", "energy_meV_per_magnetic_atom": -19.9}, {"order": "spins opposed in all of the Ni1–Ni1 pairs at 3.29 Å and all at 4.91 Å", "energy_meV_per_magnetic_atom": -17.6}, {"order": "spins opposed in half of the Ni1–Ni1 pairs at 3.29 Å and all at 4.91 Å", "energy_meV_per_magnetic_atom": -15.2}, {"order": "no moments", "energy_meV_per_magnetic_atom": 0}]}, "structure": {"cell": {"a": 6.58, "b": 9.869, "c": 6.712}, "sites": [["Cu", "4i", 0, 0.3541, 0], ["Ni", "4f", 0.25, 0.25, 0.5], ["Ni", "4k", 0, 0, 0.2537], ["S", "4g", 0.2317, 0, 0], ["S", "4h", 0.2344, 0, 0.5], ["S", "8n", 0, 0.2299, 0.2773]], "relaxed_in": "r²SCAN", "starting_structure": "a calculated one, made by putting other elements into a structure from the Materials Project or the Crystallography Open Database and relaxing it with the learned potential PET-OMat"}, "ground_state": {"method": "r²SCAN", "program": "dft", "energy_above_hull_meV_per_atom": 21}, "notes_on_the_results": {"notes": ["By their coarse meshes of k-points, the list's energies can be several meV off.", "The crystal lies 21 meV per atom above another structure of this formula, one built by analogy with a form of CuCo₂S₄, in space group Fd-3m.", "Spins are parallel out to 3.29 Å, and opposed in all of the Ni1–Ni1 pairs at 4.93 Å and in all at 5.93 Å. The pairs that S bridges at over 140° are Ni–S–Ni at 4.93 Å (175°), all opposed. DFT often gives a metal weak moments that the real one lacks, so this one's may not be real.", "This is the lowest state found from 12 collinear starts. The list's distances and energies, per magnetic atom, are from rougher runs with fewer k-points, on the structure relaxed from parallel spins. With the two compared states relaxed and with the full k-points, this state lies 16.8 meV per magnetic atom below the state without moments. The atoms that count as magnetic here are half of the Ni."]}}